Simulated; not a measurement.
{"material": "amorphous SiO₂/largely crystalline HfO₂ with an oxide layer of 75% Al and 25% Ca", "family": "dipole layers between amorphous silica and largely crystalline hafnia", "design": {"dopant": "Ca", "codopant": "Al", "share": 75}, "added_cations_1e14_per_cm2": {"Al": 5.44, "Ca": 1.81}, "method": "Learned potentials made this structure. NEP89 quenched the two films, and PET-MAD relaxed them, and then, with every mass set to 25 u, melted the middle of the stack at 5000 K, held it at 3200 K for 4.5 ps, cooled it to 1400 K in 9 ps and then to 100 K, and relaxed it. r²SCAN at 500 eV (PAW, Γ point, dipole correction) then relaxed it for up to 12 steps, towards 0.12 eV/Å. Atoms tagged 0 stayed where the potentials put them, and those tagged 2 moved as one body. The undoped stacks' and crystalline oxides' values were calculated beforehand in the DFT code, with the same PAW files. A threshold shift is the vacuum step of a blank, which is the same stack with a layer of HfO₂, less this stack's.", "check_against_measurements": "This method missed its check: for six elements, differences between mean shifts were 0.32 V off, where 0.25 was allowed and predicting no change gives 0.44. That supports a large change's direction, and not its size. The other quantities are unchecked. Measured with Al alone, in other stacks: +40 mV for each 10¹⁴/cm² (Suarez-Segovia et al., IEEE Electron Device Letters), and +0.12 V for 0.56 nm of its oxide (Zheng et al., IEEE Transactions on Electron Devices, 2022). No measured shift was compared for Ca.", "limits": "There is no silicon channel, gate metal or fixed charge, and the layer was put at the interface by hand. The potentials have no explicit long-range electrostatics. PET-MAD's energies favour large dipoles more than r²SCAN's do, so it probably exaggerates differences between layers. The slab's free faces can set its gap. The melt's height is fixed by an assumed volume for each oxide, which the added thickness mostly repeats.", "note": "This is one small glass. Its step scatters from glass to glass by 0.6 to 1.2 V, depending on the layer, so only the mean of many is a prediction. A state's shares are as the DFT code divides it among the atoms, and another division would give other shares.", "zero_of_the_shifts": "The blank only adds HfO₂ to HfO₂, which should shift nothing, yet its vacuum step lies 0.26 ± 0.05 V from that of the stack with no layer, for an unknown cause. So the zero of these shifts is unsure by about that much, and those from the blank were mostly more negative than the measured ones. This layer's mean shift is negative from the blank and positive from the stack with no layer, so the calculation doesn't show which way it moves a threshold.", "threshold_shift_of_all_cells_V": {"mean": -0.211, "standard_error": 0.076, "cells": 126, "mean_from_the_stack_with_no_layer": 0.06}, "r2SCAN": {"vacuum_step_hafnia_less_silica_eV": -0.245, "slab_gap_eV": 4.404, "highest_filled_state_shares": {"O": 0.95, "Si": 0.0, "Hf": 0.04, "Al": 0.0, "Ca": 0.0}, "lowest_empty_state_shares": {"O": 0.51, "Si": 0.07, "Hf": 0.39, "Al": 0.02, "Ca": 0.02}, "threshold_shift_V": -0.551, "largest_force_left_eV_per_angstrom": 0.059, "dopants": {"Al": {"effective_coordination_number": 3.94, "oxygen_bond_angstrom": 1.775, "share_of_its_oxygens_on_Si": 0.12, "share_of_its_oxygens_on_Hf": 0.76}, "Ca": {"effective_coordination_number": 5.13, "oxygen_bond_angstrom": 2.355, "share_of_its_oxygens_on_Si": 0.1, "share_of_its_oxygens_on_Hf": 0.8}}, "Si_O_Si_bridges": 47, "oxygens_on_one_Si": 2, "O_O_bonds": 0}, "structure_from_the_learned_potentials": {"cell_angstrom": [10.5, 10.5, 29.0], "elements": "O Si O O Si O O O Si O O O Si Si O O Si O O Si Si Si O O O O O O O Si Si O O Si O Si Si O Si O O O O O O O Si O O Si O Si O Si O Si O O O Si O O O Si O O Si Si O O O O O O Hf O O Hf O Hf O Hf O O Hf O O O O O O Hf O O Hf Hf O O Hf O Hf O O O O O O Hf Hf Hf O Hf O Hf Hf O Hf O O O O Hf O O O Hf Hf O O Hf O O O Hf O O Hf O O O Hf O O O O O O Al Al O O Al Ca Al O Al Ca Al O O O O O", "tags": "1110100111100111100000000110110111001101000010001111101001101001000010112221222212112121221121211111221121111122211211221122122112221211122212211111111111111111111", "positions_angstrom": [[0.218, 8.54, 12.588], [9.656, 9.666, 12.172], [5.981, 6.18, 9.377], [5.727, 4.44, 7.581], [5.011, 8.852, 11.498], [9.86, 3.636, 6.181], [4.069, 10.345, 7.92], [7.788, 7.749, 10.79], [0.74, 1.646, 12.108], [6.861, 3.884, 9.971], [3.394, 9.371, 15.376], [3.89, 1.062, 5.577], [5.192, 7.603, 6.365], [6.068, 1.123, 11.043], [0.857, 4.751, 10.224], [3.221, 5.773, 9.411], [1.618, 6.046, 9.565], [2.062, 2.992, 5.93], [9.553, 6.292, 6.339], [6.739, 4.906, 8.739], [4.602, 10.347, 6.375], [10.162, 10.208, 6.807], [0.714, 2.523, 8.118], [4.682, 3.587, 5.493], [3.867, 2.398, 7.836], [8.054, 6.669, 13.244], [2.209, 1.179, 12.603], [0.279, 1.008, 6.01], [8.92, 2.306, 9.398], [8.509, 8.661, 9.642], [3.622, 2.554, 6.216], [1.505, 7.221, 10.717], [4.85, 1.545, 12.056], [7.466, 7.86, 12.389], [6.201, 0.14, 6.542], [4.479, 6.776, 9.209], [1.14, 7.222, 12.33], [0.63, 1.462, 10.516], [4.22, 1.172, 8.862], [3.234, 0.918, 10.135], [7.399, 4.626, 5.605], [4.439, 8.884, 5.667], [8.222, 4.952, 8.052], [5.248, 6.187, 5.571], [5.678, 1.472, 9.501], [1.017, 6.368, 8.047], [5.783, 4.693, 5.988], [9.318, 7.638, 8.675], [0.266, 5.842, 12.521], [0.074, 4.504, 11.645], [6.109, 9.998, 11.068], [3.478, 0.718, 11.738], [10.111, 0.63, 12.728], [8.778, 4.847, 6.506], [5.85, 7.973, 12.57], [7.301, 9.563, 7.045], [8.658, 9.953, 6.266], [0.492, 0.66, 15.839], [3.751, 9.662, 12.12], [10.303, 7.266, 7.431], [7.429, 1.872, 11.484], [10.142, 0.188, 8.361], [4.367, 7.405, 7.736], [8.097, 3.056, 10.563], [7.586, 9.566, 8.647], [0.325, 8.695, 6.777], [10.347, 1.604, 9.129], [0.586, 2.57, 6.502], [9.026, 4.098, 11.373], [6.732, 8.081, 6.642], [9.403, 9.666, 10.578], [4.429, 7.971, 10.298], [8.726, 9.357, 21.492], [5.227, 6.634, 21.692], [1.727, 8.109, 23.078], [8.622, 6.104, 17.99], [3.468, 1.713, 23.501], [10.473, 0.272, 21.971], [5.22, 4.105, 21.495], [10.473, 5.521, 21.978], [9.705, 3.61, 17.748], [5.229, 8.108, 23.082], [1.503, 2.329, 18.355], [8.364, 1.682, 16.354], [6.974, 0.27, 21.979], [3.478, 5.358, 19.72], [6.972, 1.71, 23.506], [6.785, 0.135, 19.778], [10.477, 9.404, 23.445], [1.724, 6.634, 21.69], [4.866, 4.987, 17.582], [8.644, 4.536, 19.283], [1.723, 1.385, 21.686], [7.903, 9.649, 17.471], [8.721, 2.857, 23.082], [1.585, 9.164, 19.335], [3.24, 7.983, 19.242], [3.291, 1.495, 16.159], [6.994, 1.109, 17.88], [1.633, 5.392, 17.814], [1.721, 2.856, 23.079], [6.98, 9.404, 23.455], [3.504, 10.495, 19.888], [6.827, 5.27, 19.904], [3.476, 6.964, 23.501], [10.403, 8.186, 18.624], [3.587, 2.874, 19.635], [5.328, 3.957, 19.252], [10.209, 1.714, 17.418], [3.425, 6.497, 17.853], [10.473, 1.709, 23.502], [3.474, 5.521, 21.976], [8.726, 6.635, 21.691], [3.387, 1.324, 18.369], [1.798, 4.092, 19.369], [8.723, 1.387, 21.689], [10.474, 6.567, 17.032], [0.028, 5.054, 19.92], [3.479, 9.406, 23.453], [10.478, 6.962, 23.506], [6.368, 8.629, 15.646], [8.791, 9.527, 19.352], [5.232, 9.355, 21.496], [5.224, 1.383, 21.692], [7.168, 8.152, 19.34], [8.728, 8.108, 23.079], [6.974, 5.52, 21.98], [7.218, 3.108, 18.673], [1.734, 7.508, 16.455], [3.474, 0.271, 21.976], [6.964, 4.152, 23.456], [1.73, 9.356, 21.492], [0.117, 10.396, 19.959], [5.221, 2.858, 23.081], [5.249, 7.561, 17.862], [8.921, 1.004, 18.733], [5.232, 8.991, 19.388], [8.715, 4.107, 21.498], [6.978, 6.96, 23.507], [1.721, 4.105, 21.496], [7.22, 7.652, 17.281], [10.466, 4.152, 23.452], [3.47, 4.156, 23.453], [5.164, 2.292, 17.737], [2.294, 7.3, 13.434], [5.936, 0.788, 15.617], [9.728, 5.42, 15.494], [5.305, 5.298, 15.849], [8.472, 6.503, 14.896], [5.488, 3.676, 15.247], [5.04, 10.229, 17.77], [2.153, 0.117, 15.998], [8.237, 10.082, 15.241], [2.833, 7.637, 15.056], [8.242, 9.268, 12.928], [5.097, 9.749, 15.992], [8.101, 3.88, 16.134], [4.909, 2.194, 15.906], [3.973, 6.438, 15.682], [2.06, 10.263, 17.746], [0.625, 3.21, 12.476], [9.026, 7.82, 15.939], [6.972, 5.946, 15.797]]}, "structure_after_r2SCAN": {"cell_angstrom": [10.5, 10.5, 29.0], "elements": "O Si O O Si O O O Si O O O Si Si O O Si O O Si Si Si O O O O O O O Si Si O O Si O Si Si O Si O O O O O O O Si O O Si O Si O Si O Si O O O Si O O O Si O O Si Si O O O O O O Hf O O Hf O Hf O Hf O O Hf O O O O O O Hf O O Hf Hf O O Hf O Hf O O O O O O Hf Hf Hf O Hf O Hf Hf O Hf O O O O Hf O O O Hf Hf O O Hf O O O Hf O O Hf O O O Hf O O O O O O Al Al O O Al Ca Al O Al Ca Al O O O O O", "tags": "1110100111100111100000000110110111001101000010001111101001101001000010112221222212112121221121211111221121111122211211221122122112221211122212211111111111111111111", "positions_angstrom": [[0.281, 8.532, 12.572], [9.665, 9.609, 12.165], [5.979, 6.177, 9.369], [5.727, 4.44, 7.581], [5.002, 8.845, 11.487], [9.86, 3.636, 6.181], [4.069, 10.345, 7.92], [7.766, 7.705, 10.738], [0.709, 1.626, 12.118], [6.848, 3.87, 9.954], [3.324, 8.996, 15.283], [3.89, 1.062, 5.577], [5.192, 7.603, 6.365], [6.055, 1.111, 11.044], [0.887, 4.704, 10.22], [3.227, 5.763, 9.403], [1.62, 6.011, 9.548], [2.062, 2.992, 5.93], [9.553, 6.292, 6.339], [6.739, 4.906, 8.739], [4.602, 10.347, 6.375], [10.162, 10.208, 6.807], [0.714, 2.523, 8.118], [4.682, 3.587, 5.493], [3.867, 2.398, 7.836], [7.977, 6.498, 13.129], [2.185, 1.159, 12.581], [0.279, 1.008, 6.01], [8.9, 2.285, 9.353], [8.501, 8.648, 9.638], [3.622, 2.554, 6.216], [1.452, 7.205, 10.651], [4.827, 1.544, 12.035], [7.444, 7.752, 12.34], [6.201, 0.14, 6.542], [4.479, 6.776, 9.209], [1.124, 7.173, 12.263], [0.609, 1.483, 10.519], [4.22, 1.172, 8.862], [3.217, 0.926, 10.117], [7.399, 4.626, 5.605], [4.439, 8.884, 5.667], [8.222, 4.952, 8.052], [5.248, 6.187, 5.571], [5.677, 1.455, 9.495], [1.017, 6.368, 8.047], [5.783, 4.693, 5.988], [9.318, 7.638, 8.675], [0.186, 5.839, 12.456], [0.066, 4.468, 11.626], [6.108, 9.99, 11.076], [3.458, 0.71, 11.72], [10.081, 0.592, 12.698], [8.778, 4.847, 6.506], [5.834, 7.926, 12.519], [7.301, 9.563, 7.045], [8.658, 9.953, 6.266], [0.388, 0.247, 15.694], [3.739, 9.657, 12.098], [10.303, 7.266, 7.431], [7.421, 1.859, 11.46], [10.142, 0.188, 8.361], [4.367, 7.405, 7.736], [8.084, 3.029, 10.529], [7.586, 9.566, 8.647], [0.325, 8.695, 6.777], [10.347, 1.604, 9.129], [0.586, 2.57, 6.502], [9.028, 4.055, 11.328], [6.732, 8.081, 6.642], [9.404, 9.631, 10.575], [4.42, 7.987, 10.27], [8.619, 8.91, 21.348], [5.119, 6.187, 21.548], [1.62, 7.661, 22.934], [8.52, 5.692, 17.841], [3.361, 1.265, 23.357], [10.366, -0.176, 21.827], [5.112, 3.657, 21.351], [10.366, 5.073, 21.834], [9.581, 3.218, 17.579], [5.121, 7.66, 22.938], [1.39, 1.935, 18.211], [8.256, 1.284, 16.23], [6.867, -0.177, 21.835], [3.383, 4.931, 19.565], [6.865, 1.262, 23.362], [6.696, -0.282, 19.643], [10.369, 8.956, 23.301], [1.617, 6.186, 21.546], [4.778, 4.582, 17.435], [8.534, 4.122, 19.133], [1.616, 0.937, 21.542], [7.792, 9.252, 17.358], [8.613, 2.409, 22.938], [1.484, 8.745, 19.192], [3.13, 7.556, 19.092], [3.179, 1.106, 16.024], [6.895, 0.716, 17.769], [1.529, 4.989, 17.677], [1.614, 2.408, 22.935], [6.872, 8.956, 23.311], [3.392, 10.067, 19.74], [6.715, 4.85, 19.751], [3.369, 6.517, 23.357], [10.306, 7.77, 18.462], [3.476, 2.453, 19.499], [5.22, 3.541, 19.117], [10.105, 1.322, 17.27], [3.332, 6.074, 17.714], [10.366, 1.262, 23.358], [3.367, 5.073, 21.832], [8.618, 6.187, 21.547], [3.28, 0.917, 18.234], [1.696, 3.68, 19.231], [8.616, 0.94, 21.545], [10.381, 6.163, 16.903], [-0.082, 4.627, 19.767], [3.371, 8.959, 23.309], [10.37, 6.514, 23.362], [6.293, 8.237, 15.512], [8.693, 9.123, 19.218], [5.124, 8.907, 21.352], [5.117, 0.936, 21.548], [7.059, 7.744, 19.193], [8.62, 7.66, 22.935], [6.866, 5.072, 21.836], [7.111, 2.674, 18.575], [1.634, 7.108, 16.289], [3.366, -0.177, 21.832], [6.857, 3.705, 23.312], [1.623, 8.908, 21.348], [0.016, 9.963, 19.812], [5.113, 2.411, 22.937], [5.139, 7.167, 17.704], [8.845, 0.603, 18.596], [5.111, 8.574, 19.245], [8.608, 3.659, 21.354], [6.871, 6.513, 23.363], [1.614, 3.658, 21.352], [7.119, 7.247, 17.16], [10.359, 3.705, 23.308], [3.362, 3.708, 23.309], [5.056, 1.894, 17.6], [2.334, 7.111, 13.287], [5.832, 0.396, 15.488], [9.617, 5.051, 15.324], [5.215, 4.891, 15.71], [8.369, 6.158, 14.768], [5.404, 3.269, 15.121], [4.94, 9.832, 17.64], [2.053, -0.278, 15.873], [8.18, 9.698, 15.2], [2.791, 7.281, 14.956], [8.263, 9.128, 12.888], [5.025, 9.353, 15.874], [8.01, 3.484, 15.946], [4.803, 1.794, 15.778], [3.883, 6.022, 15.528], [1.95, 9.862, 17.61], [0.592, 3.189, 12.499], [8.931, 7.448, 15.831], [6.874, 5.553, 15.638]]}, "run_times": ["melt and quench of 2 cells with the learned potential PET-MAD, 64 runs (163 atoms): 1,989 to 5,285 s each on 4 vCPUs (AMD EPYC, Intel Xeon).", "r²SCAN relaxation, 127 runs (163 atoms): 100 to 832 s each on 16 vCPUs (AMD EPYC, Intel Xeon).", "HSE06 single point, 4 runs (163 atoms): 403 to 799 s each on 16 vCPUs (AMD EPYC, Intel Xeon)."]}